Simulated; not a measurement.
{"material": "an amorphous solid of 54.8% PbO, 18.3% Bi₂O₃, 9.1% Al₂O₃, 17.8% SiO₂ by moles", "nominal_atomic_percent": {"Al": 6.09, "Bi": 12.17, "O": 57.53, "Pb": 18.27, "Si": 5.93}, "how_its_cells_were_made": "The learned potential PET-MAD-S 1.6 cooled 6 melts of about 99 atoms (starting temperature 3800 to 4300 K) at 83 to 94 K/ps, with its pressure corrected to DFT's, to 45% of their starting temperature, and then to 300 K in a few ps. VASP, in r²SCAN+rVV10 without spin, then relaxed each glass's atoms and volume at 0 K. Springs kept the hot anions from pairing. So fast a quench leaves more disorder than a real glass has, and the composition may really crystallise or unmix.", "cell": "Number 5 of 6. One cell's values scatter about the glass's.", "atoms_in_the_cell": {"Al": 6, "Bi": 12, "O": 57, "Pb": 18, "Si": 6}, "structure": {"method": "A learned potential's quench, last relaxed in r²SCAN+rVV10 by our DFT code.", "cubic_cell_side_angstrom": 12.066, "positions_angstrom": {"Al": [[6.29, 10.31, 2.66], [4.39, 10.53, 5.1], [6.52, 1.62, 11.12], [5.23, 8.98, 0.37], [12.02, 0.84, 2.57], [3.49, 0.96, 10.54]], "Bi": [[10.2, 1.27, 9.76], [11.06, 1.3, 6.39], [7.32, 4.7, 5.14], [7.91, 10.44, 11.38], [8.77, 7.36, 10.09], [1.02, 3.23, 8.75], [2.88, 6.93, 1.11], [10.12, 3.4, 3.0], [11.14, 4.92, 6.22], [7.73, 7.32, 1.78], [6.72, 1.02, 4.87], [9.02, 7.65, 5.36]], "O": [[5.06, 9.72, 3.72], [11.99, 2.67, 10.43], [0.08, 0.21, 0.93], [7.24, 7.13, 4.33], [10.01, 5.89, 4.63], [7.68, 10.08, 6.36], [10.52, 3.2, 5.15], [10.2, 10.43, 1.25], [9.49, 5.54, 7.27], [10.85, 7.37, 10.61], [5.1, 1.5, 10.12], [9.42, 4.69, 10.32], [7.5, 0.34, 10.39], [6.95, 5.47, 8.57], [1.13, 1.43, 6.45], [10.37, 1.34, 2.9], [7.75, 9.36, 2.42], [0.57, 5.24, 9.6], [4.78, 6.8, 9.06], [5.5, 10.55, 1.1], [10.07, 8.49, 3.72], [2.4, 1.5, 9.25], [1.06, 2.18, 2.79], [6.76, 7.96, 7.63], [3.53, 8.64, 0.01], [3.58, 5.51, 11.94], [0.32, 9.47, 5.29], [8.63, 8.18, 12.05], [5.44, 2.27, 3.66], [3.15, 1.47, 0.14], [5.71, 7.68, 1.45], [2.66, 10.71, 4.88], [3.23, 11.26, 10.54], [7.35, 3.14, 10.78], [6.88, 11.88, 3.15], [3.7, 3.67, 2.43], [5.37, 5.96, 6.53], [3.53, 3.59, 5.13], [9.03, 0.37, 7.97], [1.31, 9.35, 2.89], [0.5, 11.74, 3.81], [10.33, 11.66, 11.04], [4.99, 0.06, 5.53], [5.0, 9.3, 6.26], [6.0, 10.45, 8.38], [11.07, 2.99, 7.7], [6.27, 1.6, 0.77], [5.55, 4.88, 3.9], [6.36, 3.13, 6.27], [1.1, 7.0, 0.0], [0.2, 9.94, 11.8], [7.31, 5.66, 11.61], [11.64, 0.35, 8.46], [8.74, 9.56, 9.63], [6.09, 9.17, 10.92], [8.87, 3.86, 0.78], [8.07, 3.32, 3.55]], "Pb": [[4.99, 7.42, 4.49], [0.11, 7.71, 3.95], [2.28, 10.7, 0.51], [2.4, 1.35, 4.59], [11.17, 8.12, 0.7], [1.7, 11.82, 8.1], [11.48, 4.71, 11.43], [6.63, 3.65, 1.71], [4.27, 9.34, 9.52], [4.49, 3.85, 7.13], [0.93, 7.39, 9.87], [9.63, 10.34, 7.72], [6.64, 0.55, 8.28], [8.47, 3.87, 8.3], [5.17, 5.01, 10.52], [9.42, 10.7, 3.31], [2.05, 3.19, 1.0], [4.62, 0.67, 1.84]], "Si": [[5.94, 6.57, 7.95], [8.26, 4.34, 11.43], [6.39, 9.49, 7.12], [11.24, 11.14, 0.22], [4.48, 3.63, 3.82], [1.21, 10.32, 4.22]]}}, "density": {"method": "The volume that VASP's r²SCAN+rVV10 gave after the learned potential's quench.", "known_error": "It was 4% from the measured density (root mean square) in 45 oxide glasses and dense films.", "g_per_cm3": 7.07}, "thermal_conductivity": {"method": "Calculated by the harmonic theory of Allen and Feldman, in r²SCAN+rVV10 without spin, by our plane-wave PAW DFT code. That relaxed the cell's atoms again at its volume, to 0.003 eV/Å, and found its force constants by perturbation theory, at 500 eV and Γ. They were interpolated to 4×4×4 wavevectors, with the long-ranged forces of the Born charges. A mode's diffusivity sums its couplings to the others by the heat flux, and we gave that sum's delta function a Gaussian's standard deviation of 0.86 meV, which is four spacings of the lower half of the modes. The modes have Bose–Einstein statistics, and the structure is frozen at every temperature. Anharmonicity, the long free paths of sound waves, any electrons' heat and a film's interfaces are left out.", "known_error": "It usually reads low, and it failed its check on films. For about 55 bulk oxide glasses at room temperature, it gave a median 0.8 of the measured value, and 0.65 to 1.1 for eight in ten. About a quarter of those were measured as diffusivities, which we multiplied by our own heat capacities. For 19 oxide and nitride films the median was 0.8 too, but that range was 0.5 to 1.6, and it predicted the changes between one laboratory's films no better than assuming none. In–Zn and In–Ga–Zn oxides read 0.45 to 0.75, and no oxide of Hf or Zr could be checked. Other temperatures are nearly unchecked, and the cold values can be much lower still, as Si₃N₄'s was at 100 K.", "at_300_k_w_per_m_k": 0.383, "along_x_y_and_z_at_300_k_w_per_m_k": [0.406, 0.403, 0.339], "by_temperature_w_per_m_k": {"100 K": 0.229, "150 K": 0.291, "200 K": 0.334, "250 K": 0.363, "300 K": 0.383, "400 K": 0.407, "500 K": 0.421, "600 K": 0.429}}, "dielectric_response": {"method": "Perturbation theory in r²SCAN+rVV10 by our DFT code, on a shifted 2×2×2 mesh, with the ions' part from the harmonic modes at Γ. One soft mode can dominate that part in a cell.", "known_error": "These weren't themselves checked against measurements. In 356 oxide cells both constants were a median 2% above those of a method in VASP, whose static constant erred by about 25% against measured oxides. That one was 1.6 to 1.8 times too high for five of nine films with much La or Zr, and only 0.4 to 0.6 of the four highest measured constants, those of Nb₂O₅, SrTa₂O₆, LaLuO₃ and a bismuth borate.", "electronic_dielectric_constant": 4.3, "static_dielectric_constant": 17.6, "mean_born_charges_e": {"Al": 2.71, "Bi": 3.61, "O": -2.28, "Pb": 2.87, "Si": 3.15}}, "run_times": ["r²SCAN+rVV10 relaxation, perturbation theory with a field and Allen–Feldman sums in our DFT code (99 atoms): 950 s on 16 vCPUs (AMD EPYC)."]}